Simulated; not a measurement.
{"formula": "Cu2NiSe4", "space_group": "P-1", "property": "a calculation that gave no result", "of": {"calculation": "a calculation of field gradients", "settings": {"element": "Cu", "spin_orbit": false}}, "method": {"name": "a calculation of field gradients, for the crystal as relaxed in r²SCAN", "program": "dft"}, "notes": ["The remaining notes are on the crystal's structure and ground state.", "Without a U, r²SCAN can turn an insulating sulfide or selenide with moments into a metal, as r²SCAN did GaV₄S₈ in our tests, though most such metals had no gap in HSE06 either.", "r²SCAN can give a metal moments that are too large, or that the real one lacks, and can choose the wrong order."], "caution": "The crystal's structure or ground state is in some doubt; see the notes after the results.", "structure": {"cell": {"a": 3.841, "b": 5.999, "c": 6.084, "alpha": 66.37, "beta": 84.37, "gamma": 78.08}, "sites": [["Cu", "2i", 0.3986, 0.4231, 0.332], ["Ni", "1a", 0, 0, 0], ["Se", "2i", 0.0543, 0.7887, 0.4339], ["Se", "2i", 0.4246, 0.254, 0.023]], "relaxed_in": "r²SCAN", "starting_structure": "a calculated one from the Alexandria database"}, "ground_state": {"method": "r²SCAN", "program": "dft", "energy_above_hull_meV_per_atom": 64, "magnetic_order": "ferromagnetic", "kind_of_order_is_decided_in_this_method": false}, "notes_on_the_results": {"notes": ["The electrons settled in another state when they were calculated again.", "The remaining notes are on the crystal's structure and ground state.", "Started from a learned potential's guess instead, DFT relaxes the crystal into another form, with space group P2/m and 18.74 Å³ per atom, which is 22 meV per atom lower, and which the energy above the hull doesn't count.", "The magnetic order is undecided, since the lowest states are too close to rank with confidence."]}, "run_times": {"this_calculation": ["r²SCAN single point with electric field gradients, 2 runs (7 atoms, 3,234 k-points, spin-polarised): 12 to 15 min each on 16 vCPUs (AMD EPYC)."]}}